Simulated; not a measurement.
{"formula": "Ag2ZnIn2S5", "space_group": "Cm", "property": "point defect", "of": {"defect": "S vacancy", "site": ["S", "2a", 0.7061, 0, 0.4747]}, "method": {"name": "r²SCAN supercell at one k-point, searched from several starting structures in PBEsol, corrected for its size, and set against HSE06's band edges", "program": "VASP 6.6.1, with our DFT code for the band edges and the permittivity, and pydefect 0.10.1 for the correction", "known_error": "Seven anion vacancies' levels were 0.6 eV from measured ones on average; formation energies were 0.5 eV off for Schottky and Frenkel pairs, nearly all in halides, and a like calculation of neutral oxygen vacancies was 0.8 eV off."}, "notes": ["The remaining notes are on the crystal's structure and ground state.", "r²SCAN puts Cu's and Ag's filled d levels too high, so such a compound's gap is typically 0.6 to 1.1 eV too narrow, and can close."], "caution": "Some of these results are doubtful; see the notes after them.", "values": {"host_band_gap_eV": 1.24, "stable_charges": [2, 0, -1], "transition_levels": [{"charges": "+2/0", "above_valence_band_eV": 0.06, "below_conduction_band_eV": 1.18}, {"charges": "0/-1", "above_valence_band_eV": 1.14, "below_conduction_band_eV": 0.1}], "formation_energy_with_fermi_level_at_valence_band_top_eV": {"+2": 0.98, "0": 1.1, "-1": 2.24, "-2": 3.82}, "formation_energy_with_fermi_level_in_mid_gap_eV": 1.1, "growth_for_these_energies": {"favours_the_defect": "most", "chemical_potentials_from_elements_at_0_K_eV": {"S": -0.69}, "in_equilibrium_with": ["the phases into which the crystal would decompose, in its place", "elemental Ag", "solid AgInS₂ from the Materials Project", "solid AgIn₅S₈ from the Materials Project"]}, "opposite_growth": {"chemical_potentials_from_elements_at_0_K_eV": {"S": 0.0}, "in_equilibrium_with": ["the phases into which the crystal would decompose, in its place", "elemental S"], "adds_to_formation_energy_eV": 0.69}, "unpaired_electrons": {"+2": 0, "0": 0, "-1": 1}}, "structure": {"cell": {"a": 20.972, "b": 3.984, "c": 5.849, "beta": 106.12}, "sites": [["Ag", "2a", 0, 0, 0], ["Ag", "2a", 0.2118, 0, 0.206], ["Zn", "2a", 0.4117, 0, 0.4127], ["In", "2a", 0.6032, 0, 0.6118], ["In", "2a", 0.8092, 0, 0.8003], ["S", "2a", 0.1066, 0, 0.8678], ["S", "2a", 0.3167, 0, 0.067], ["S", "2a", 0.5033, 0, 0.2746], ["S", "2a", 0.7061, 0, 0.4747], ["S", "2a", 0.903, 0, 0.6209]], "relaxed_in": "r²SCAN", "starting_structure": "a calculated one, made by putting other elements into a structure from the Materials Project or the Crystallography Open Database and relaxing it with the learned potential PET-OMat"}, "ground_state": {"method": "r²SCAN", "program": "our DFT code", "energy_above_hull_meV_per_atom": 21, "magnetic_order": "none"}, "notes_on_the_results": {"notes": ["Charges from +2 to −2 were calculated, in a supercell of 50 atoms whose images lie 9.9 Å apart. There, at one mean-value k-point, away from Γ, VASP relaxed 15 defect structures with PBEsol, and then, with r²SCAN, the best at each charge that the defect held. A relaxation stops, often at its first step in the second functional, once it is predicted to gain under 4 meV more in the first or 8 meV in the second, and that gain is counted. One that runs out of steps may have up to 50 meV left. The size correction (after Kumagai and Oba) uses a static permittivity of 9.2 to 10.2 by axis. Of three sites it is on the one that is lowest at a charge of +2, by 0.13 and 0.39 eV in PBEsol. Its other charges were started only there, and on another site its levels may differ. Of the five sites that S has, only three were calculated.", "Aligned by the mean electrostatic potential, HSE06's valence-band top lies 0.47 eV below r²SCAN's, and its conduction-band bottom 0.18 eV above r²SCAN's, whose gap is 0.60 eV with the supercell's settings. Unless it is said below, a deep level stays put while those edges move, so its depth changes by that edge's shift.", "The level (+2/0) takes more than one electron at once (negative U), and there the charge +1 lies 0.74 eV higher with its electron self-trapped (and its self-interaction taken out).", "At a charge of +2, one In atom nearby moves 1.1 Å away from the site, and then has 3 S at 2.41 to 2.45 Å and 1 Ag at 2.83 Å, while one other In atom moves 0.8 Å away from the site. At a charge of 0, its 2 nearest In (at first 2.45 to 2.50 Å away) move about 0.35 Å inwards, and its 2 nearest Ag (at first 2.56 Å away) move about 0.9 Å inwards. At a charge of −1, with one unpaired electron and 55% of the atoms' spin on two In and two S, one Ag atom nearby moves 1.0 Å towards the site, and then has 3 S at 2.58 to 3.03 Å, 1 Ag at 2.74 Å and 2 In at 2.92 to 2.95 Å, while one other Ag atom moves 1.0 Å towards the site.", "These energies put the crystal 21 meV per atom above its competing phases of other formulas, which is within the functional's error, so it is taken as level with them, which narrows the chemical potentials' range or fixes them.", "That near the valence-band top, and at so high a charge, (+2/0) may not lie in the gap at all, given the error of the correction for the cell's size. Not every starting structure settled in the search for a distortion that traps an electron at a charge of +2, so a lower state at a charge of +1 may have been missed.", "With the Fermi level at the valence-band top, the formation energy is 1.78 eV at a charge of +1. By these runs that charge is never stable.", "At a charge of −2, where it isn't stable, the last carriers may be the band's own, which only so small a cell holds near the defect. The level (+2/0) lies inside r²SCAN's own valence band, and would leave the gap if it moved with that edge to HSE06's. The level (0/−1) lies inside r²SCAN's own conduction band, and would leave the gap if it moved with that edge to HSE06's. The level (0/−1) lies so near the conduction-band bottom that the charge −1 may not be stable. Only the nearest neighbours are listed, so longer bonds may be left out."]}, "run_times": {"this_property": ["Our DFT code, r²SCAN single point (10 atoms, 40 k-points): 11 s on 4 vCPUs (Intel Xeon Platinum 8259CL).", "Our DFT code, HSE06 single point (10 atoms, 100 k-points): 4.2 min on 16 vCPUs (AMD EPYC).", "Our DFT code, r²SCAN single point with band energies (10 atoms, 100 k-points, bands at 4 k-points): 17 s on 4 vCPUs (AMD EPYC).", "Our DFT code, r²SCAN DFPT Γ-point phonons, permittivity and Born charges with their ground state (10 atoms, 160 k-points, further k-points of its own for the field's response): 12 min on 4 vCPUs (Intel Xeon Platinum 8124M).", "pydefect, finite-size charge corrections, 22 runs: 2 to 5 s each on 4 vCPUs (AMD EPYC), summing to 64 s.", "Its runs, timed or not, include those on the perfect crystal, and any on an element, but not those behind its hull of competing phases."]}}